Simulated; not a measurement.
{"formula": "KHgPS4", "space_group": "P2_1/m", "property": "electric field gradients and quadrupole couplings", "method": {"name": "r²SCAN+rVV10", "program": "dft", "known_error": "These runs use's own PAW data, which differ from the ground state's."}, "notes": ["The gradients are for atoms at rest. Vzz is the tensor's principal value of largest size. A coupling is the size of eQVzz/h, for the isotope's tabulated quadrupole moment Q (Stone, IAEA, INDC(NDS)-0833, 2021). A site's number counts its element's sites in the structure's order.", "Spin–orbit coupling is left out, which can move the gradients at and beside Hg. In our tests it moved some heavy elements' by next to nothing, and Bi's in Bi₂Se₃ by over half.", "We haven't compared a gradient at Hg with measurement, so the known error doesn't cover it.", "The remaining notes are on the crystal's structure and ground state.", "The gap in r²SCAN+rVV10 is typically 20 to 30% too narrow, by our tests."], "caution": "The crystal's structure or ground state is in some doubt; see the notes after the results.", "values": {"sites": {"K": {"Vzz_1e21_V_per_m2": 0.8, "asymmetry": 0.54, "isotope": "39K", "quadrupole_coupling_size_MHz": 1.17, "highest_NQR_line_MHz": 0.612}, "Hg": {"Vzz_1e21_V_per_m2": -28.7, "asymmetry": 0.68, "Vzz_axis": "towards a neighbouring S", "isotope": "201Hg", "quadrupole_coupling_size_MHz": 268, "highest_NQR_line_MHz": 144}, "P": {"Vzz_1e21_V_per_m2": -1.72, "asymmetry": 0.2}, "S1": {"Vzz_1e21_V_per_m2": -19.0, "asymmetry": 0.8, "isotope": "33S", "quadrupole_coupling_size_MHz": 31.9, "highest_NQR_line_MHz": 17.6}, "S2": {"Vzz_1e21_V_per_m2": 19.1, "asymmetry": 0.0, "isotope": "33S", "quadrupole_coupling_size_MHz": 32.1, "highest_NQR_line_MHz": 16.1}, "S3": {"Vzz_1e21_V_per_m2": 16.0, "asymmetry": 0.44, "isotope": "33S", "quadrupole_coupling_size_MHz": 26.9, "highest_NQR_line_MHz": 13.9}}}, "structure": {"cell": {"a": 6.139, "b": 6.85, "c": 8.472, "beta": 105.62}, "sites": [["K", "2e", 0.2536, 0.25, 0.0703], ["Hg", "2e", 0.2258, 0.25, 0.5474], ["P", "2e", 0.8049, 0.25, 0.6987], ["S", "2e", 0.5796, 0.25, 0.4662], ["S", "2e", 0.6547, 0.25, 0.8799], ["S", "4f", -0.0222, 0.5152, 0.283]], "relaxed_in": "r²SCAN+rVV10", "starting_structure": "a calculated one from the Alexandria database"}, "ground_state": {"method": "r²SCAN+rVV10", "program": "dft", "energy_above_hull_meV_per_atom": 40, "magnetic_order": "none"}, "notes_on_the_results": {"notes": ["The remaining notes are on the crystal's structure and ground state.", "The crystal's strongest bonds, judged by their lengths, formed layers before its relaxation, and now form a three-dimensional network."]}, "run_times": {"this_property": ["r²SCAN+rVV10 single point with electric field gradients (14 atoms, 120 k-points): 56 s on 4 vCPUs (Intel Xeon)."]}}